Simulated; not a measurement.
{"formula": "Rb2Te2", "space_group": "Pbam", "property": "effective masses", "method": {"name": "r²SCAN+rVV10 without spin–orbit coupling or phonons, as the bare bands' conductivity masses, averaged over each edge's carriers at 300 K", "program": "The DFT code and BoltzTraP2 26.3.1", "known_error": "In our tests against HSE06 with spin–orbit coupling, r²SCAN's mean masses were 8% off for the electrons of 12 semiconductors and 13% off for the holes of nine, which were mostly too light."}, "notes": ["A carrier's mass is the harmonic mean over directions.", "The distance to the next band is the least at one k-point, among the states within 0.1 eV of the edge.", "Spin–orbit coupling on its heavy atoms can change the masses markedly.", "Coordinates of k are in the reciprocal axes of the conventional cell.", "The remaining notes are on the crystal's structure and ground state.", "Without spin–orbit coupling, a narrow gap in r²SCAN+rVV10 of a compound of Sb, Te, Hg or Tl can be too wide as well as too narrow."], "caution": "The crystal's structure or ground state is in some doubt; see the notes after the results.", "values": {"electron_mass_mₑ": 1.2, "electron_masses_by_direction_mₑ": {"along a": 0.82, "along b": 1.1, "along c": 2.3}, "electron_density_of_states_mass_mₑ": 2.7, "effective_density_of_conduction_states_at_300_K_per_cm3": 1.1e+20, "conduction_bottom_at": "near k = (0.2, 0, 0)", "distance_to_the_next_conduction_band_eV": 0.0, "hole_mass_mₑ": 0.67, "hole_masses_by_direction_mₑ": {"along c": 0.34, "along b": 1.2, "along a": 1.5}, "hole_density_of_states_mass_mₑ": 0.79, "effective_density_of_valence_states_at_300_K_per_cm3": 1.8e+19, "valence_top_at": "Γ", "distance_to_the_next_valence_band_eV": 0.23}, "structure": {"cell": {"a": 5.774, "b": 11.036, "c": 4.845}, "sites": [["Rb", "4g", 0.1679, 0.1344, 0], ["Te", "4h", 0.1432, 0.3959, 0.5]], "relaxed_in": "r²SCAN+rVV10", "starting_structure": "a calculated one from the Materials Project"}, "ground_state": {"method": "r²SCAN+rVV10", "program": "dft", "energy_above_hull_meV_per_atom": 0, "magnetic_order": "none"}, "notes_on_the_results": {"notes": ["The remaining notes are on the crystal's structure and ground state.", "Only estimates put some other structures of this formula higher, so one may still be lower. They rest on stored DFT results in the DFT code's r²SCAN, shifted by a fit to the scale of the DFT code's r²SCAN+rVV10. Only the shift depends on structures that a learned potential relaxed."]}, "run_times": {"this_property": ["r²SCAN+rVV10 single point with band energies, 2 runs (8 atoms, 36 k-points): 7 s (bands at 1 k-point) and 17 s (bands at 40 k-points) on 4 vCPUs (AMD EPYC).", "r²SCAN+rVV10 single point with band energies, 5 runs (8 atoms, 36 k-points): from 10 s (bands at 249 k-points) to 14 s (bands at 320 k-points) on 16 vCPUs (AMD EPYC), summing to 60 s.", "BoltzTraP2, band interpolation and Boltzmann transport (8 atoms, 6 bands, 720 irreducible k-points): 14 s on 4 vCPUs (Intel Xeon).", "Together these used 19 vCPU-minutes."]}}